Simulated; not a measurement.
{"formula": "Ba3Pd8Bi", "space_group": "R3m", "property": "optical response and colour of a metal", "method": {"name": "r²SCAN", "program": "dft", "known_error": "In our tests on 21 metals, its reflectance near 633 nm missed the measured one by 4 percentage points in the median, but by 19 to 28 in copper, TiN and AuAl₂, and in an earlier test by 38 in VN."}, "notes": ["The spectrum is that of independent particles, without local fields or spin–orbit coupling. The free electrons' damping isn't calculated, but taken as 0.1 eV. The transitions between bands are smeared by 0.1 eV, and their lifetimes, which would smooth peaks and dips, are left out.", "A reflectance is a flat surface's at normal incidence, and the colour is that of its mirror reflection in daylight. They and ε are means over polarisations. The film is free-standing and has that mean ε, and the sunlight is AM1.5G. The sphere is far smaller than the wavelength, and a value for a range is a mean over photon energy.", "The lowest plasmon is taken as the first energy at which ε₁ rises through zero with an ε₂ under 2, or under 5 if that zero is sharp. The strongest peak of energy loss can lie far higher. Over 8 eV ε₁ often grazes zero, so the plasmon can be many eV wide, and another zero could have counted. Its energy hasn't been tested against measurement."], "structure": {"cell": {"a": 5.701, "c": 27.209}, "sites": [["Ba", "3a", 0, 0, 0], ["Ba", "3a", 0, 0, 0.1291], ["Ba", "3a", 0, 0, 0.5148], ["Pd", "3a", 0, 0, 0.3143], ["Pd", "3a", 0, 0, 0.8156], ["Pd", "9b", 0.165, 0.835, 0.3988], ["Pd", "9b", 0.1658, 0.8342, 0.9], ["Bi", "3a", 0, 0, 0.6466]], "relaxed_in": "r²SCAN", "starting_structure": "a calculated one from the Alexandria database"}, "values": {"unscreened_plasma_energy_of_free_electrons_eV": 2.02, "least_unscreened_plasma_energy_over_polarisations_eV": 1.29, "polarisation_of_plasmon_and_onset": "across c", "lowest_plasmon_eV": 22.99, "interband_onset_eV": null, "reflectance_percent": {"450 nm": 47, "550 nm": 47, "633 nm": 48, "650 nm": 48}, "permittivity_at_633_nm": {"ε1": 4.7, "ε2": 17}, "interband_ε2": {"0.5 eV": 42, "0.75 eV": 26, "1 eV": 23, "1.25 eV": 20, "1.5 eV": 20, "2 eV": 17, "3 eV": 14, "5 eV": 6.9}, "colour_CIELAB": {"L*": 74, "a*": 1, "b*": 0, "C*": 1}, "sunlight_absorbed_by_an_opaque_piece_percent": 50, "daylight_through_a_10_nm_film_percent": 27, "width_of_hyperbolic_range_eV": 0.0, "absorption_of_a_small_sphere_in_water_um2_per_um3": {"400 to 700 nm": 14, "700 to 1350 nm": 5.5}, "mean_interband_ε2_from_800_to_2500_nm": 24}, "ground_state": {"method": "r²SCAN", "program": "dft", "energy_above_hull_meV_per_atom": 82, "magnetic_order": "none"}, "notes_on_the_results": {"notes": ["The free electrons' plasma energy is 2.02 eV (2.3 across c and 1.3 along c). The plasmon is given for light polarised across c, where the crystal conducts best. That polarisation's ε₁ first rises through zero at 0.69 eV, but with an ε₂ of 29 that is too damped to count as a plasmon. The lowest zero that is sharp, or has little loss, is the plasmon at 22.99 eV.", "For light polarised across c, the ε₂ of the transitions between bands is already over 1 at 0.3 eV, the lowest energy that is looked at, so no onset is given. A clear window, in which it stays under 1 just above the plasmon, is looked for only where the plasmon lies under 5 eV.", "At 633 nm, depending on the polarisation, it reflects 46% across c and 51% along c, a contrast of 5 points.", "The absorption of a small sphere of it in water has no strong, clear peak between 0.5 and 5 eV, but rises to 74 μm² per μm³ by 5 eV. The sphere's plasmon needs ε₁ near −3.5 and a small ε₂.", "From 3.22 eV to 3.34 eV, ε₁ is negative for one polarisation and positive for another, and that is the widest of several such stretches. But to count as hyperbolic it has to be larger in size than ε₂ in both, and no such range is 0.05 eV wide. Within that stretch it comes nearest at 3.26 eV, where ε is 0.39 + 12i across c and −0.35 + 12i along c."]}, "run_times": {"this_property": ["r²SCAN single point with independent-particle optics (12 atoms, 256 k-points, 223 bands, k·p interpolation between the k-points): 3.2 min on 4 vCPUs (Intel Xeon)."]}}